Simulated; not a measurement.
{"formula": "Hf2MoGa", "space_group": "P4/mmm", "property": "electric field gradients and quadrupole couplings", "method": {"name": "r²SCAN", "program": "dft", "known_error": "In our tests on 74 crystals, 83 quadrupole couplings of various elements lay typically 10% from the measured ones, and within 25% four times in five, though small ones can be far off."}, "notes": ["The gradients are for atoms at rest. Vzz is the tensor's principal value of largest size. A coupling is the size of eQVzz/h, for the isotope's tabulated quadrupole moment Q (Stone, IAEA, INDC(NDS)-0833, 2021).", "Spin–orbit coupling is left out, which can move the gradients at and beside Hf. In our tests it moved some heavy elements' by next to nothing, and Bi's in Bi₂Se₃ by over half."], "caution": "Some of these results are doubtful; see the notes after them.", "structure": {"cell": {"a": 3.406, "c": 6.305}, "sites": [["Hf", "2g", 0, 0, 0.2417], ["Mo", "1c", 0.5, 0.5, 0], ["Ga", "1d", 0.5, 0.5, 0.5]], "relaxed_in": "r²SCAN", "starting_structure": "a calculated one from the Alexandria database"}, "values": {"sites": {"Hf": {"Vzz_1e21_V_per_m2": 1.33, "asymmetry": 0.0, "isotope": "177Hf", "quadrupole_coupling_size_MHz": 108, "highest_NQR_line_MHz": 23.2}, "Mo": {"Vzz_1e21_V_per_m2": 10.2, "asymmetry": 0.0, "isotope": "95Mo", "quadrupole_coupling_size_MHz": 5.44, "highest_NQR_line_MHz": 1.63}, "Ga": {"Vzz_1e21_V_per_m2": -2.74, "asymmetry": 0.0, "Vzz_axis": "along c (towards a neighbouring Mo)", "isotope": "69Ga", "quadrupole_coupling_size_MHz": 11.3, "highest_NQR_line_MHz": 5.67}}}, "ground_state": {"method": "r²SCAN", "program": "dft", "energy_above_hull_meV_per_atom": 21, "magnetic_order": "none"}, "notes_on_the_results": {"notes": ["By Löwdin's projections, Ga's p orbital along the axis of Vzz holds 0.91 electrons, and the two across it 0.82 each on average. These counts move charge from anions to cations, so they compare only between sites with like neighbours, and to about 0.03 electron. In our tests an imbalance of under 0.2 electron followed the gradient poorly.", "At Hf and Mo, a coarser mesh of k-points may change the gradient by up to a quarter, or by 0.04 × 10²¹ V/m² where it is small."]}, "run_times": {"this_property": ["r²SCAN single point with electric field gradients (4 atoms, 13,754 k-points): 18 s on 16 vCPUs (AMD EPYC).", "r²SCAN single point with electric field gradients (4 atoms, 5,202 k-points): 33 s on 4 vCPUs (AMD EPYC).", "r²SCAN single point (4 atoms, 2,744 k-points): 27 s on 4 vCPUs (AMD EPYC).", "Together these used 8.8 vCPU-minutes."]}}